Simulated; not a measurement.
{"formula": "MgZn3S4", "space_group": "P-43m", "property": "point defect", "of": {"defect": "Al on Zn's site"}, "method": {"name": "r²SCAN supercell at one k-point, searched from several starting structures in PBEsol, corrected for its size, and set against HSE06's band edges", "program": "VASP 6.6.1, with our DFT code for the band edges and the permittivity, and pydefect 0.10.1 for the correction", "known_error": "Twenty donors' levels were 0.15 eV from measured ones on average, but the seven deeper than 0.1 eV were 0.4 off and the worst 1.4; formation energies were 0.5 eV off for Schottky and Frenkel pairs, nearly all in halides, and a like calculation of neutral oxygen vacancies was 0.8 eV off."}, "notes": ["The remaining notes are on the crystal's structure and ground state.", "The gap in r²SCAN is typically 20 to 30% too narrow, by our tests."], "caution": "Some of these results are doubtful; see the notes after them.", "values": {"host_band_gap_eV": 3.57, "stable_charges": [1, 0], "transition_levels": [{"charges": "+1/0", "above_valence_band_eV": 3.52, "below_conduction_band_eV": 0.05, "kind": "shallow donor"}], "formation_energy_with_fermi_level_at_valence_band_top_eV": {"+1": -2.21, "0": 1.31, "-1": 5.08}, "formation_energy_with_fermi_level_in_mid_gap_eV": -0.43, "growth_for_these_energies": {"favours_the_defect": "most", "chemical_potentials_from_elements_at_0_K_eV": {"Al": -0.28, "Zn": 0.0}, "in_equilibrium_with": ["the phases into which the crystal would decompose, in its place", "elemental Zn", "solid ZnS from the Materials Project", "solid ZnAl₂S₄ from the Materials Project"]}}, "structure": {"cell": {"a": 5.458}, "sites": [["Mg", "1a", 0, 0, 0], ["Zn", "3c", 0, 0.5, 0.5], ["S", "4e", 0.2562, 0.2562, 0.2562]], "relaxed_in": "r²SCAN", "starting_structure": "a calculated one from the Materials Project"}, "ground_state": {"method": "r²SCAN", "program": "our DFT code", "energy_above_hull_meV_per_atom": 19, "magnetic_order": "none"}, "notes_on_the_results": {"notes": ["Charges from +1 to −3 were calculated, in a supercell of 48 atoms whose images lie 9.5 Å apart. There, at one mean-value k-point, away from Γ, VASP relaxed 15 defect structures with PBEsol, and then, with r²SCAN, the best at each charge that the defect held. A relaxation stops, often at its first step in the second functional, once it is predicted to gain under 4 meV more in the first or 8 meV in the second, and that gain is counted. One that runs out of steps may have up to 50 meV left. The size correction (after Kumagai and Oba) uses a static permittivity of 8.0.", "Aligned by the mean electrostatic potential, HSE06's valence-band top lies 0.46 eV below r²SCAN's, and its conduction-band bottom 0.17 eV above r²SCAN's, whose gap is 2.94 eV with the supercell's settings. Unless it is said below, a deep level stays put while those edges move, so its depth changes by that edge's shift.", "The level (+1/0) is shallow: no deeper state of its electron was found by a search that began in PBEsol, and a hydrogen-like model with a calculated band mass of 0.22 free-electron masses binds it by roughly 0.048 eV. No negative state was found to be stable in the gap (though the crossing (+1/−1) lies only 0.08 eV inside the conduction band).", "At a charge of +1, it has 4 S at 2.27 Å, where Zn had 4 S at 2.34 Å.", "At a charge of −1 it or the atoms near it can rearrange, but the best such structure that was found misses being stable by 0.21 eV where it comes nearest: it has 4 S at 2.34 to 2.68 Å and 1 Zn at 2.46 Å, where Zn had 4 S at 2.34 Å, and lies 0.6 Å off the site, and one Zn atom has moved 1.2 Å towards the defect's site.", "These energies put the crystal 19 meV per atom above its competing phases of other formulas, which is within the functional's error, so it is taken as level with them, which narrows the chemical potentials' range or fixes them.", "With the Fermi level at the valence-band top, the formation energy is 9.77 eV at a charge of −2 and 13.86 eV at −3. By these runs those charges are never stable, and in a larger cell the defect may not keep them.", "With the Fermi level less than 2.21 eV above the valence-band top its energy is below zero, so it would form until it had pushed the Fermi level back.", "Only the nearest neighbours are listed, so longer bonds may be left out. HSE06 often makes so wide a gap too narrow, by a few tenths of an eV or, in the widest, by over 2 eV, so levels may lie further from one edge or both than is given, and one just inside the true gap may be missed. The edges' error also passes into the formation energies of charged states, and of those with a shallow or localised carrier."]}, "run_times": {"this_property": ["Our DFT code, r²SCAN single point (8 atoms, 54 k-points): 6 s on 4 vCPUs (AMD EPYC).", "Our DFT code, HSE06 single point with band energies (8 atoms, 54 k-points, bands at 1 k-point): 13 s on 16 vCPUs (AMD EPYC).", "Our DFT code, r²SCAN single point with band energies (8 atoms, 108 k-points, bands at 4 k-points): 4 s on 4 vCPUs (AMD EPYC).", "Our DFT code, r²SCAN DFPT Γ-point phonons, permittivity and Born charges with their ground state (8 atoms, 5×5×5 k-mesh, further k-points of its own for the field's response): 27 s on 16 vCPUs (Intel Xeon).", "pydefect, finite-size charge corrections, 20 runs: 2 to 3 s each on 4 vCPUs (Intel Xeon), summing to 44 s.", "Its runs, timed or not, include those on the perfect crystal, and any on an element, but not those behind its hull of competing phases."]}}